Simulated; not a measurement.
{"fragment": "CH3C(CH3)NH", "formula": "C3H7N", "face": "Ni₂Al₃(10-11)", "about": "Part of a network of reactions for the thermal atomic layer deposition of Ni2Al3 on itself. The slab was cut from the crystal at rev-vdW-DF2's lattice (a = 4.023, c = 4.895 Å), and is 8.5 Å thick, with its lowest 56% of atoms held and Al outermost. In rev-vdW-DF2 it had the lowest surface energy of 27 endings of 9 low-index faces that aren't polar, each in its smallest cell, at chemical potentials midway between those of the film's equilibria with its two neighbouring solids. In rev-vdW-DF2's tests of this slab with Cl, CO and an adatom, a finer k-mesh than the energies' moved an energy of adsorption by up to 0.01 eV (0.9%), a wider cell (where the site was the same) by 0.01 eV (0.9%), and more held layers by 0.04 eV (2.9%), where the percentages are of those energies' mean size.", "method": "Plane-wave PAW DFT. rev-vdW-DF2 made the structures and vibrations, from starts that learned potentials proposed, and r²SCAN+rVV10, optB88-vdW and RPBE are single points on those structures. optB88-vdW is close kin to rev-vdW-DF2, so their agreement shows little, and RPBE has no dispersion, so it binds large fragments too weakly. A star marks what is adsorbed. Each fragment is alone in its cell on a clean face, where a film that grows is crowded and rough. Energies are electronic, with no zero-point energy unless they say so. The slab is Al60Ni30, with its lowest 50 atoms held, in a cell of 1.21 nm² by 25 Å, with a dipole correction. Its k-mesh is 2×2 shifted for structures and 3×3 for energies, which are extrapolated from a Gaussian smearing of 0.2 eV. Each energy had a search for lower electronic states. rev-vdW-DF2's also tested for a magnet, and the other methods have spin only where it found one. Free molecules and solids were relaxed in rev-vdW-DF2 too, in cells and meshes of their own, and each method has one cutoff for them and the slab. Atoms count as bonded within 1.22 times the sum of their covalent radii plus 0.1 Å, and hollows of different stacking aren't told apart. Wavenumbers are with the slab held still, so by the reduced mass the stretch of a bond to one of its atoms is too low, by up to about half where that atom is much the lighter.", "search": "The learned potential PET-MAD relaxed 112 starts, which were made by docking it at random sites. It then tried 64 changes to the lowest. Another learned potential relaxed 144 more starts. DFT relaxed 4 of the proposed structures.", "known_errors": ["Against 9 binding energies of H, O and small molecules on Ru, Rh and Ir, derived from measurements, the mean absolute error was 0.33 eV (29% of the mean size) in rev-vdW-DF2, 0.49 (43%) in r²SCAN+rVV10, 0.33 (29%) in optB88-vdW and 0.29 (25%) in RPBE. In rev-vdW-DF2, all of them were too strong. RPBE's error is mostly that of NH₃ and two alkanes, which it binds too weakly or not at all. In rev-vdW-DF2, 7 differences between them of over 0.2 eV (0.61 on average) were 25% off, and 100% had the right sign. So rev-vdW-DF2 missed our pass mark (0.2 eV and 25%, with differences under 50% off and 85% right in sign). Trends between faces are barely tested. No measured case had a halogen, a precursor or a large ligand, or was on Mo or a compound.", "A random 75 early fragments were searched again, about three times as hard and from another seed. In rev-vdW-DF2 that found a state over 0.1 eV lower (3% of a mean formation energy) in 6 of them, by at most 0.8 eV. The larger ones among them had had about 50 to 65 starts on PET-MAD, where later ones have 112."], "adsorption_energy_eV": {"reaction": "CH3C(CH3)NH(g) → CH3C(CH3)NH*", "rev-vdW-DF2": -2.3, "r²SCAN+rVV10": -2.4, "optB88-vdW": -2.37, "RPBE": -1.36, "range": "1.04 eV, 49% of their mean size (0.10 eV without RPBE)", "signs": "agree"}, "formation_energy_eV": {"reaction": "3 CH4(g) + NH3(g) → CH3C(CH3)NH* + 4 H2(g)", "rev-vdW-DF2": 0.83, "r²SCAN+rVV10": 1.12, "optB88-vdW": 0.71, "RPBE": 2.12, "range": "1.41 eV, 118% of their mean size (0.41 eV without RPBE)", "signs": "agree"}, "desorption": {"about": "Whole, by detailed balance with an ideal gas, assuming that every collision sticks with no barrier, on 15 sites a nm². It may react sooner. The adsorbate's atoms vibrate harmonically on a rigid slab, with imaginary modes and those under 50 cm⁻¹ raised to that, which understates the entropy of what is loosely bound.", "°C": [200, 300, 400], "rev-vdW-DF2_zero_point_change_on_adsorbing_eV": 0.02, "free_energy_of_adsorption_at_10_Pa_eV": {"rev-vdW-DF2": [-0.88, -0.59, -0.3], "r²SCAN+rVV10": [-0.98, -0.69, -0.4], "optB88-vdW": [-0.96, -0.66, -0.37], "RPBE": [0.06, 0.36, 0.64]}, "log10_rate_constant_per_s": {"rev-vdW-DF2": [-5.4, -1.2, 1.7], "r²SCAN+rVV10": [-6.4, -2.1, 1.0], "optB88-vdW": [-6.2, -1.9, 1.1], "RPBE": [4.7, 7.1, 8.8], "range": [11.1, 9.2, 7.8], "range_without_RPBE": [1.0, 0.9, 0.7]}}, "in_rev-vdW-DF2": {"bonded": "C to 1 Al; N to 2 Al", "bonds_to_the_slab_Å": {"C5–Al(s)": [2.13], "N10–Al(s)": [1.97, 2.07]}, "own_bonds_Å": {"C1–C5": 1.53, "C5–C6": 1.53, "C5–N10": 1.52}, "bader_charge_e": -1.56, "bader_charges_e": {"C1": 0.01, "C5": -0.26, "C6": 0.01, "N10": -1.51}, "work_function_eV": {"clean": 3.87, "with_it": 3.65}, "largest_move_of_a_slab_atom_Å": 0.43, "wavenumbers_cm-1": "97 138 169 231 240 251 279 369 430 492 570 760 789 894 910 974 1041 1111 1129 1217 1341 1360 1401 1420 1431 1437 2863 2868 2907 2941 2979 2984 3253", "poses_and_their_eV_above_it_on_the_structures_mesh": [["C to 1 Al; N to 2 Al", 0.0], ["C to 1 Al; N to 2 Al", 0.1], ["C to 1 Al; N to 2 Al", 0.21]], "structure_Å": "C1 0.00 0.00 2.87; H2 -0.64 0.08 3.78; H3 -0.14 0.94 2.31; H4 1.05 -0.04 3.20; C5 -0.37 -1.23 2.05; C6 -0.23 -2.47 2.94; H7 -0.86 -2.38 3.85; H8 -0.52 -3.40 2.43; H9 0.82 -2.59 3.28; N10 -1.82 -1.14 1.59; H11 -2.44 -1.28 2.40; Al(s) 0.71 -1.47 0.24; Al(s) -2.04 -2.38 0.08; Al(s) -2.47 0.29 0.24"}, "run_times": ["a search for a fragment's poses with the learned potential PET-MAD (101 atoms): 492 s on 16 vCPUs (AMD EPYC).", "relaxations with a learned potential, and not DFT (101 atoms): 15 s on one shared H100.", "rev-vdW-DF2 relaxation of a slab, 5 runs (90 to 101 atoms): 31 to 127 s each on 16 vCPUs (AMD EPYC, Intel Xeon).", "rev-vdW-DF2 single point on a slab, with a search for lower electronic states, 3 runs (90 to 101 atoms): 43 to 650 s each on 16 vCPUs (Intel Xeon).", "r²SCAN+rVV10 single point on a slab, with a search for lower electronic states, 2 runs (90 to 101 atoms): 135 to 465 s each on 16 vCPUs (AMD EPYC, Intel Xeon).", "optB88-vdW single point on a slab, with a search for lower electronic states, 2 runs (90 to 101 atoms): 32 to 51 s each on 16 vCPUs (AMD EPYC, Intel Xeon).", "RPBE single point on a slab, with a search for lower electronic states, 2 runs (90 to 101 atoms): 42 to 57 s each on 16 vCPUs (AMD EPYC).", "rev-vdW-DF2 force constants of an adsorbate by finite differences in the DFT code, 2 runs (101 atoms): 509 to 936 s each on 16 vCPUs (Intel Xeon)."]}